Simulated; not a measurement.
{"formula": "Ce3CmZr4O14", "space_group": "R-3m", "property": "effective masses", "method": {"name": "r²SCAN+U without spin–orbit coupling or phonons, as the bare bands' conductivity masses, averaged over each edge's carriers at 300 K", "program": "The DFT code and BoltzTraP2 26.3.1"}, "notes": ["A carrier's mass is the harmonic mean over directions.", "The distance to the next band is the least at one k-point, among the states within 0.1 eV of the edge.", "A density-of-states mass is that of one band with both spins which would hold as many carriers.", "The moments are held in their order, which a real crystal may have lost at 300 K. Another order, even of nearly the same energy, can halve or double a heavy mass.", "Values are capped at 50 mₑ. A heavier mass is only rough, and the interpolation's noise can make it far too light.", "These masses can depend strongly on the U, and with the same U two codes differed by a quarter in one of our tests. Real carriers in such a crystal may hop as small polarons, which are left out.", "In reality an actinide's 5f bands are much changed by spin–orbit coupling and by correlation, which are left out, so the figures for any edge that is made of them are only a rough guide.", "The remaining notes are on the crystal's structure and ground state.", "Nearly all the compounds of Cm from which the hull is built are copies of like elements' compounds, so a missing competing phase is likelier than usual.", "In our tests on UO₂, CeO₂ and CeF₃, the gap in r²SCAN+U was about 1 to 3 eV too narrow (against the measured gaps in Chen and Kaltsoyannis, J. Phys. Chem. C 126, 11426, 2022; Lukens et al., Chemical Science, 2023; and Itoh et al., Journal of Luminescence, 2009).", "r²SCAN+U can choose the wrong magnetic order, or give one to a crystal that really has none."], "caution": "Some of these results are doubtful; see the notes after them.", "values": {"electron_mass_mₑ": 0.81, "electron_masses_by_direction_mₑ": {"in the ab plane": 0.73, "along c": 1.0}, "electron_density_of_states_mass_mₑ": 0.5, "effective_density_of_conduction_states_at_300_K_per_cm3": 8.8e+18, "conduction_bottom_at": "Γ", "distance_to_the_next_conduction_band_of_its_spin_eV": 0.33, "distance_to_the_conduction_bottom_of_the_other_spin_eV": 0.09, "hole_mass_mₑ": "over 50", "hole_masses_by_direction_mₑ": {"in the ab plane": "over 50", "along c": "over 50"}, "hole_density_of_states_mass_mₑ": 19, "effective_density_of_valence_states_at_300_K_per_cm3": 2.1e+21, "valence_top_at": "Γ", "distance_to_the_next_valence_band_of_its_spin_eV": 0.0, "distance_to_the_valence_top_of_the_other_spin_eV": 2.65}, "structure": {"cell": {"a": 7.594, "c": 18.58}, "sites": [["Ce", "9d", 0.5, 0, 0.5], ["Cm", "3a", 0, 0, 0], ["Zr", "3b", 0, 0, 0.5], ["Zr", "9e", 0.5, 0, 0], ["O", "6c", 0, 0, 0.1241], ["O", "18h", 0.1387, 0.8613, 0.4443], ["O", "18h", 0.1396, 0.8604, 0.6943]], "relaxed_in": "r²SCAN+U (U = 1 eV on Ce)", "starting_structure": "a guess, made by putting other elements into another crystal's structure, with its cell estimated from like compounds, by learned potentials and a fit to DFT's volumes"}, "ground_state": {"method": "r²SCAN+U", "program": "dft", "energy_above_hull_meV_per_atom": 0, "magnetic_order": "ferromagnetic", "kind_of_order_is_decided_in_this_method": false}, "notes_on_the_results": {"notes": ["Holes, whose edge lies at Γ: 87 mₑ in the ab plane and 410 along c, with a harmonic mean of 120. Their density-of-states mass, that of one band with both spins which would hold as many carriers as all their valleys do, is 19.1 mₑ. At the edge's own wavevector, the next band of its spin lies 0.04 eV lower. Among the states within 0.1 eV of the edge, that vertical distance falls to zero. The other spin's edge lies about 2.65 eV lower.", "The gap of these bands, 1.54 eV, is well under HSE06's, 3.08, so their edges may be other states than the real ones, or have other shapes.", "The conduction band may be cerium's 4f, which r²SCAN misplaces.", "The remaining notes are on the crystal's structure and ground state.", "The magnetic order is undecided, since the lowest states are too close to rank with confidence.", "The gap depends on the order: in r²SCAN+U and on the same k-points, another state, with opposed spins and no net moment, has a gap that is 0.06 eV wider."], "on_the_method": {"known_error": "We have no test on magnets or on bands as narrow as its holes', whose masses depend strongly on the functional and the U, and whose real carriers often hop as small polarons."}}, "run_times": {"this_property": ["r²SCAN+U single point with band energies, 5 runs (22 atoms, 128 k-points, spin-polarised): from 86 s (bands at 32 k-points) to 3.1 min (bands at 320 k-points) on 16 vCPUs (Intel Xeon), summing to 12 min.", "BoltzTraP2, band interpolation and Boltzmann transport (22 atoms, 11 bands, 154 irreducible k-points): 6 s on 4 vCPUs (AMD EPYC).", "Together these used 3.2 vCPU-hours."]}}